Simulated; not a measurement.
{"formula": "RbCl", "space_group": "Fm-3m", "property": "relaxed structure and ground state", "method": {"name": "PBE0", "program": "dft", "in_general": "The crystal is relaxed with density functional theory in a plane-wave PAW code, using PBE0, a hybrid functional with a quarter of exact exchange, with spin. DFT starts from a learned potential's guess (PET-MAD or PET-OMat) where that lies near the starting structure, and from the starting structure too where the guess goes far. A few collinear magnetic orders are tried wherever a moment survives, and the relaxation keeps the starting symmetry unless such an order lowers it. All this is at 0 K, for perfectly ordered crystals, without zero-point energy, spin–orbit coupling, a Hubbard U or long-range dispersion forces. Here r²SCAN relaxes each crystal first and searches its magnetic orders. PBE0 then relaxes it again on a coarser k-mesh, and its energy is corrected to the usual mesh by the change that r²SCAN shows between the two. In HSE06, where we tested it, that leaves an error of about 2 meV per atom in an insulator, and up to 20 in a metal. Where both functionals give a crystal no moments and a gap of over 0.15 eV, and r²SCAN shows that the coarser mesh displaces its structure, that is corrected in the same way."}, "values": {"volume_Å3_per_atom": 36.84, "density_g_per_cm3": 2.73, "formation_energy_eV_per_atom": -2.089, "band_gap_eV": 6.93, "least_direct_gap_eV": 6.93, "magnetic_order": "none"}, "structure": {"cell": {"a": 6.655}, "sites": [["Rb", "4a", 0, 0, 0], ["Cl", "4b", 0.5, 0.5, 0.5]], "relaxed_in": "PBE0", "starting_structure": "a measured one from the Crystallography Open Database", "before_relaxation": {"space_group": "Fm-3m", "cell": {"a": 6.579}, "sites": [["Rb", "4a", 0, 0, 0], ["Cl", "4b", 0.5, 0.5, 0.5]]}}, "measured": ["Measured at an unlisted temperature: a = 6.579 Å (source paper unknown; COD 9009736). That cell is probably in the old kX units, and so may be 0.2% too short. The relaxed volume is 3.5% larger."], "notes_on_the_results": {"notes": ["Relaxed RbCl: space group Fm-3m, 2 atoms in the primitive cell, 36.84 Å³ per atom, 2.73 g/cm³", "Neighbours: Rb has 6 Cl at 3.33 Å [RbCl₆ octahedron]. Cl has 6 Rb at 3.33 Å.", "Formation energy: −2.089 eV per atom, from bcc Rb (space group Im-3m) and Cl₂ molecules.", "Magnetism: no moments.", "r²SCAN had relaxed the crystal to 36.18 Å³ per atom.", "Band gap (PBE0): 6.93 eV, direct, at Γ. On this structure r²SCAN's gap is 5.49 eV, and direct."]}, "run_times": {"this_calculation": ["r²SCAN single point, 3 runs (2 atoms): from 1 s (4×4×4 k-mesh) to 2 s (8×8×8 k-mesh) on 4 vCPUs (Intel Xeon), summing to 5 s.", "r²SCAN relaxation, 2 runs (2 atoms): 2 s (5×5×5 k-mesh, 4 steps) and 2 s (8×8×8 k-mesh, 2 steps) on 4 vCPUs (Intel Xeon).", "PBE0 relaxation (2 atoms, 4×4×4 k-mesh, 4 steps): 41 s on 16 vCPUs (Intel Xeon).", "r²SCAN single point with band energies, 2 runs (2 atoms, 5×5×5 k-mesh): 1 s (bands at 47 k-points) and 2 s (bands at 2 k-points) on 4 vCPUs (Intel Xeon).", "PBE0 single point (2 atoms, 4×4×4 k-mesh): 5 s on 16 vCPUs (Intel Xeon).", "Together these used 13 vCPU-minutes."]}}